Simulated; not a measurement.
{"material": "β-Al₁.₅Ga₀.₅O₃/β-Al₁.₅In₀.₂₅Ga₀.₂₅O₃ on β-Al₁.₅In₀.₂₅Ga₀.₂₅O₃(−201)", "family": "junctions of β-Ga₂O₃'s alloys", "design": {"substrate": "beta-Al1.5In0.25Ga0.25O3", "face": "-201", "first": "beta-Al1.5Ga0.5O3", "second": "beta-Al1.5In0.25Ga0.25O3"}, "junction": "β-Al₁.₅Ga₀.₅O₃/β-Al₁.₅In₀.₂₅Ga₀.₂₅O₃ on β-Al₁.₅In₀.₂₅Ga₀.₂₅O₃(−201)", "structure": "β-gallia", "substrate": "β-Al₁.₅In₀.₂₅Ga₀.₂₅O₃", "face": "(−201)", "method": {"program": "dft", "version": "0.2.0 for most permittivities and relaxations of superlattices", "settings": "PAW at 520 eV. Each layer is relaxed in r²SCAN as a strained bulk crystal. Its band edges are those of a dielectric-dependent hybrid, which is PBE0 with its share of exact exchange set once to the inverse of the layer's electronic permittivity in r²SCAN. r²SCAN adds the shifts from a finer k-mesh and from spin–orbit coupling. The potentials at the atoms of an r²SCAN superlattice line up the two layers, whose middles are held while the interfaces relax, and the barriers are the mean of its two interfaces'."}, "check_against_measurements": {"summary": "The barrier for electrons was compared with 10 measured junctions of β-(Al,Ga)₂O₃ on β-Ga₂O₃ (Bhuiyan et al., 2020, 2021 and 2023; Wakabayashi et al., 2018), each a valence offset from photoemission plus measured gaps, with up to 52% Al, which was rounded to eighths. Its mean error was 0.07 eV in a value and 0.12 eV in a change between two junctions, but nine of the ten come from one laboratory and are uncertain by 0.15 to 0.2 eV, and four are on (100), which isn't offered here since its calculated value depends by up to 0.2 eV on where the alloy's cell is cut. The barrier for holes, on which the type of alignment rests, failed its check, and the face's effect, alloys with In or more Al, other substrates and the gaps are unchecked.", "properties": {"barrier for electrons": {"bar": "met", "least_change_taken_as_resolved": "0.2 eV"}}, "failed": {"barrier for holes": "an error in a change of 0.133 eV, against a bar of 0.06 and 0.125 for predicting no change"}}, "warnings": "An alloy is one small ordered cell, the interfaces are undoped, and the atoms don't vibrate. Whether a layer could be grown, or would relax its strain, separate or take another structure, is untested.", "definitions": "The barrier for electrons is the second layer's conduction edge less the first's, and that for holes is the first's valence edge less the second's. Of the four methods, the last is the result, and the only one that the check against measurements speaks of. The substrate only sets the lattice in the plane. Strain is positive under tension, against a lattice that in an alloy is interpolated linearly between calculated ones.", "barriers_from_the_first_layer_into_the_second_eV": {"r²SCAN": {"electrons": -0.182, "holes": -0.231}, "HSE06": {"electrons": -0.2, "holes": -0.244}, "dielectric-dependent hybrid": {"electrons": -0.222, "holes": -0.267}, "that hybrid with spin–orbit coupling": {"electrons": -0.221, "holes": -0.267}}, "calculated_alignment": "straddling (type I)", "layers": [{"material": "β-Al₁.₅Ga₀.₅O₃", "is_an_ordered_model_of_an_alloy": true, "strains_along_the_cell_vectors_in_the_plane_percent": [1.79, 1.6], "principal_strains_in_the_plane_percent": [1.6, 1.79], "strain_along_the_growth_percent": -1.11, "mean_bonds_A": {"Al–O": 1.947, "Al–O in tetrahedra": 1.781, "Ga–O in tetrahedra": 1.847}, "electronic_permittivity_r2scan": 3.18, "share_of_exact_exchange": 0.315, "orbitals_of_the_edges_r2scan": {"valence": {"O 2p": 0.977, "Al 3p": 0.011}, "conduction": {"O 2s": 0.3, "O 2p": 0.082, "Al 3s": 0.272, "Al 3p": 0.014, "Ga 4s": 0.331}}, "gap_eV": {"r²SCAN": 4.298, "HSE06": 5.419, "dielectric-dependent hybrid": 6.845, "that hybrid with spin–orbit coupling": 6.845}, "structure_before_relaxing_A": {"symbols": ["O", "O", "O", "O", "O", "O", "O", "O", "O", "O", "O", "O", "Al", "Al", "Al", "Al", "Al", "Ga", "Al", "Ga"], "cell": [[14.581668, 0.0, 0.0], [0.0, 2.989, 0.0], [3.310357, 0.0, 4.529407]], "positions": [[3.240976, 0.0, 0.982881], [10.53181, 1.4945, 0.982881], [12.903971, 0.0, 0.996469], [5.613137, 1.4945, 0.996469], [8.109752, 0.0, 1.200293], [15.400585, 1.4945, 1.200293], [9.782273, 0.0, 3.329114], [2.491439, 1.4945, 3.329114], [4.988053, 0.0, 3.532937], [12.278887, 1.4945, 3.532937], [14.651048, 0.0, 3.546525], [7.360214, 1.4945, 3.546525], [4.977629, 0.0, 0.027176], [12.268463, 1.4945, 0.027176], [12.914395, 0.0, 4.50223], [5.623561, 1.4945, 4.50223], [14.543805, 0.0, 1.743822], [7.252971, 1.4945, 1.743822], [3.348219, 0.0, 2.785585], [10.639053, 1.4945, 2.785585]]}, "structure_after_relaxing_A": {"symbols": ["O", "O", "O", "O", "O", "O", "O", "O", "O", "O", "O", "O", "Al", "Al", "Al", "Al", "Al", "Ga", "Al", "Ga"], "cell": [[14.581668, 0.0, 0.0], [0.0, 2.989, 0.0], [3.394534, 0.0, 4.524287]], "positions": [[3.252438, 0.0, 1.01746], [10.611591, 1.4945, 0.944767], [13.000104, -0.0, 0.922518], [5.602541, 1.4945, 0.972314], [8.197984, -0.0, 1.148045], [15.403621, 1.4945, 1.21073], [9.778217, 0.0, 3.376242], [2.572581, 1.4945, 3.313557], [4.976098, 0.0, 3.601769], [12.37366, 1.4945, 3.551973], [14.723763, -0.0, 3.506828], [7.36461, 1.4945, 3.57952], [4.920385, 0.0, 0.032382], [12.304922, 1.4945, -0.015557], [13.055817, -0.0, 4.491905], [5.671279, 1.4945, 4.539844], [14.587373, -0.0, 1.708488], [7.282859, 1.4945, 1.71036], [3.388829, 0.0, 2.8158], [10.693343, 1.4945, 2.813927]]}}, {"material": "β-Al₁.₅In₀.₂₅Ga₀.₂₅O₃", "is_an_ordered_model_of_an_alloy": true, "strains_along_the_cell_vectors_in_the_plane_percent": [0.0, 0.0], "principal_strains_in_the_plane_percent": [0.0, 0.0], "strain_along_the_growth_percent": 0.05, "mean_bonds_A": {"In–O": 2.127, "Al–O": 1.947, "Al–O in tetrahedra": 1.778, "Ga–O in tetrahedra": 1.824}, "electronic_permittivity_r2scan": 3.21, "share_of_exact_exchange": 0.312, "orbitals_of_the_edges_r2scan": {"valence": {"O 2p": 0.978, "Al 3p": 0.013}, "conduction": {"O 2s": 0.277, "O 2p": 0.119, "In 5s": 0.219, "Al 3s": 0.197, "Al 3p": 0.02, "Ga 4s": 0.158, "Ga 4p": 0.006}}, "gap_eV": {"r²SCAN": 3.886, "HSE06": 4.975, "dielectric-dependent hybrid": 6.357, "that hybrid with spin–orbit coupling": 6.357}, "structure_before_relaxing_A": {"symbols": ["O", "O", "O", "O", "O", "O", "O", "O", "O", "O", "O", "O", "In", "Al", "Al", "Al", "Al", "Ga", "Al", "Al"], "cell": [[14.581668, 0.0, 0.0], [0.0, 2.989, 0.0], [3.377849, 0.0, 4.614878]], "positions": [[3.255622, 0.0, 1.001429], [10.546455, 1.4945, 1.001429], [12.918819, 0.0, 1.015273], [5.627985, 1.4945, 1.015273], [8.127637, 0.0, 1.222943], [15.418471, 1.4945, 1.222943], [9.831879, 0.0, 3.391935], [2.541046, 1.4945, 3.391935], [5.040697, 0.0, 3.599605], [12.331531, 1.4945, 3.599605], [14.703895, 0.0, 3.613449], [7.413061, 1.4945, 3.613449], [4.978034, 0.0, 0.027689], [12.268868, 1.4945, 0.027689], [12.981482, 0.0, 4.587189], [5.690648, 1.4945, 4.587189], [14.569789, 0.0, 1.776728], [7.278955, 1.4945, 1.776728], [3.389727, 0.0, 2.83815], [10.680561, 1.4945, 2.83815]]}, "structure_after_relaxing_A": {"symbols": ["O", "O", "O", "O", "O", "O", "O", "O", "O", "O", "O", "O", "In", "Al", "Al", "Al", "Al", "Ga", "Al", "Al"], "cell": [[14.581668, 0.0, 0.0], [0.0, 2.989, 0.0], [3.401201, 0.0, 4.617231]], "positions": [[3.060027, 0.0, 1.080276], [10.655278, 1.4945, 0.969368], [12.950444, -0.0, 0.964897], [5.697221, 1.4945, 1.181013], [8.30232, -0.0, 1.197126], [15.30404, 1.4945, 1.263671], [10.097122, -0.0, 3.284581], [2.51021, 1.4945, 3.397741], [4.851044, 0.0, 3.715234], [12.425106, 1.4945, 3.629842], [14.730612, -0.0, 3.584162], [7.224386, 1.4945, 3.579163], [4.975164, -0.0, -0.030193], [12.290438, 1.4945, -0.020433], [13.112537, -0.0, 4.580573], [5.530742, 1.4945, 4.648814], [14.527339, 0.0, 1.780743], [7.400156, 1.4945, 1.737065], [3.295655, 0.0, 2.870034], [10.888844, 1.4945, 2.758629]]}}], "superlattice": {"thicknesses_A": {"β-Al₁.₅Ga₀.₅O₃": 13.6, "β-Al₁.₅In₀.₂₅Ga₀.₂₅O₃": 13.9}, "atoms_held": [1, 4, 7, 10, 13, 16, 19, 22, 25, 28, 31, 34, 37, 40, 43, 46, 49, 52, 55, 58, 61, 64, 67, 70, 73, 76, 79, 82, 85, 88, 91, 94, 97, 100, 103, 106, 109, 112, 115, 118], "structure_before_relaxing_A": {"symbols": ["O", "O", "O", "O", "O", "O", "O", "O", "O", "O", "O", "O", "O", "O", "O", "O", "O", "O", "O", "O", "O", "O", "O", "O", "O", "O", "O", "O", "O", "O", "O", "O", "O", "O", "O", "O", "Al", "Al", "Al", "Al", "Al", "Al", "Al", "Al", "Al", "Al", "Al", "Al", "Al", "Al", "Al", "Ga", "Ga", "Ga", "Al", "Al", "Al", "Ga", "Ga", "Ga", "O", "O", "O", "O", "O", "O", "O", "O", "O", "O", "O", "O", "O", "O", "O", "O", "O", "O", "O", "O", "O", "O", "O", "O", "O", "O", "O", "O", "O", "O", "O", "O", "O", "O", "O", "O", "In", "In", "In", "Al", "Al", "Al", "Al", "Al", "Al", "Al", "Al", "Al", "Al", "Al", "Al", "Ga", "Ga", "Ga", "Al", "Al", "Al", "Al", "Al", "Al"], "cell": [[14.581668, 0.0, 0.0], [0.0, 2.989, 0.0], [5.805537, 0.0, 27.424554]], "positions": [[3.252438, 0.0, 1.01746], [6.646972, 0.0, 5.541747], [10.041506, 0.0, 10.066034], [10.611591, 1.4945, 0.944767], [14.006125, 1.4945, 5.469054], [2.818991, 1.4945, 9.993341], [13.000104, 0.0, 0.922518], [1.81297, 0.0, 5.446805], [5.207504, 0.0, 9.971092], [5.602541, 1.4945, 0.972314], [8.997075, 1.4945, 5.496601], [12.391609, 1.4945, 10.020888], [8.197984, 0.0, 1.148045], [11.592518, 0.0, 5.672332], [14.987052, 0.0, 10.196619], [0.821953, 1.4945, 1.21073], [4.216487, 1.4945, 5.735017], [7.611021, 1.4945, 10.259304], [9.778217, 0.0, 3.376242], [13.172751, 0.0, 7.900529], [16.567285, 0.0, 12.424816], [2.572581, 1.4945, 3.313557], [5.967115, 1.4945, 7.837844], [9.361649, 1.4945, 12.362131], [4.976098, 0.0, 3.601769], [8.370632, 0.0, 8.126056], [11.765166, 0.0, 12.650343], [12.37366, 1.4945, 3.551973], [15.768194, 1.4945, 8.07626], [4.58106, 1.4945, 12.600547], [14.723763, 0.0, 3.506828], [3.536629, 0.0, 8.031115], [6.931163, 0.0, 12.555402], [7.36461, 1.4945, 3.57952], [10.759144, 1.4945, 8.103807], [14.153678, 1.4945, 12.628094], [4.920385, 0.0, 0.032382], [8.314919, 0.0, 4.556669], [11.709453, 0.0, 9.080956], [18.110459, 1.4945, 27.408997], [1.117788, 1.4945, 4.50873], [4.512322, 1.4945, 9.033017], [13.055817, 0.0, 4.491905], [16.450351, 0.0, 9.016192], [5.263217, 0.0, 13.540479], [5.671279, 1.4945, 4.539844], [9.065813, 1.4945, 9.064131], [12.460347, 1.4945, 13.588418], [14.587373, 0.0, 1.708488], [3.400239, 0.0, 6.232775], [6.794773, 0.0, 10.757062], [7.282859, 1.4945, 1.71036], [10.677393, 1.4945, 6.234647], [14.071927, 1.4945, 10.758934], [3.388829, 0.0, 2.8158], [6.783363, 0.0, 7.340087], [10.177897, 0.0, 11.864374], [10.693343, 1.4945, 2.813927], [14.087877, 1.4945, 7.338214], [2.900743, 1.4945, 11.862501], [13.243629, 0.0, 14.653137], [16.64483, 0.0, 19.270368], [5.464363, 0.0, 23.887599], [6.257212, 1.4945, 14.542229], [9.658413, 1.4945, 19.15946], [13.059614, 1.4945, 23.776691], [8.552378, 0.0, 14.537758], [11.953579, 0.0, 19.154989], [15.35478, 0.0, 23.77222], [15.880823, 1.4945, 14.753874], [4.700356, 1.4945, 19.371105], [8.101557, 1.4945, 23.988336], [3.904254, 0.0, 14.769987], [7.305455, 0.0, 19.387218], [10.706656, 0.0, 24.004449], [10.905974, 1.4945, 14.836532], [14.307175, 1.4945, 19.453763], [17.708376, 1.4945, 24.070994], [5.699056, 0.0, 16.857442], [9.100257, 0.0, 21.474673], [12.501458, 0.0, 26.091904], [12.693812, 1.4945, 16.970602], [16.095013, 1.4945, 21.587833], [19.496214, 1.4945, 26.205064], [15.034646, 0.0, 17.288095], [18.435847, 0.0, 21.905326], [7.25538, 0.0, 26.522557], [8.02704, 1.4945, 17.202703], [11.428241, 1.4945, 21.819934], [14.829442, 1.4945, 26.437165], [10.332546, 0.0, 17.157023], [13.733747, 0.0, 21.774254], [17.134948, 0.0, 26.391485], [17.407988, 1.4945, 17.152024], [6.227521, 1.4945, 21.769255], [9.628722, 1.4945, 26.386486], [15.158766, 0.0, 13.542668], [3.978299, 0.0, 18.159899], [7.3795, 0.0, 22.77713], [7.892372, 1.4945, 13.552428], [11.293573, 1.4945, 18.169659], [14.694774, 1.4945, 22.78689], [8.714471, 0.0, 18.153434], [12.115672, 0.0, 22.770665], [15.516873, 0.0, 27.387896], [15.714344, 1.4945, 18.221675], [19.115545, 1.4945, 22.838906], [2.129541, 1.4945, 0.031583], [10.129273, 0.0, 15.353604], [13.530474, 0.0, 19.970835], [16.931675, 0.0, 24.588066], [17.583758, 1.4945, 15.309926], [6.403291, 1.4945, 19.927157], [9.804492, 1.4945, 24.544388], [13.479257, 0.0, 16.442895], [16.880458, 0.0, 21.060126], [5.699991, 0.0, 25.677357], [6.490778, 1.4945, 16.33149], [9.891979, 1.4945, 20.948721], [13.29318, 1.4945, 25.565952]]}, "structure_after_relaxing_A": {"symbols": ["O", "O", "O", "O", "O", "O", "O", "O", "O", "O", "O", "O", "O", "O", "O", "O", "O", "O", "O", "O", "O", "O", "O", "O", "O", "O", "O", "O", "O", "O", "O", "O", "O", "O", "O", "O", "Al", "Al", "Al", "Al", "Al", "Al", "Al", "Al", "Al", "Al", "Al", "Al", "Al", "Al", "Al", "Ga", "Ga", "Ga", "Al", "Al", "Al", "Ga", "Ga", "Ga", "O", "O", "O", "O", "O", "O", "O", "O", "O", "O", "O", "O", "O", "O", "O", "O", "O", "O", "O", "O", "O", "O", "O", "O", "O", "O", "O", "O", "O", "O", "O", "O", "O", "O", "O", "O", "In", "In", "In", "Al", "Al", "Al", "Al", "Al", "Al", "Al", "Al", "Al", "Al", "Al", "Al", "Ga", "Ga", "Ga", "Al", "Al", "Al", "Al", "Al", "Al"], "cell": [[14.581668, 0.0, 0.0], [0.0, 2.989, 0.0], [5.805537, 0.0, 27.424554]], "positions": [[3.262434, 0.0, 0.980886], [6.646972, 0.0, 5.541747], [10.025652, -0.0, 10.063199], [10.577291, 1.4945, 0.915113], [14.006125, 1.4945, 5.469054], [2.83909, 1.4945, 9.950632], [12.968872, -0.0, 0.910192], [1.81297, 0.0, 5.446805], [5.192557, -0.0, 9.991113], [5.640267, 1.4945, 0.928065], [8.997075, 1.4945, 5.496601], [12.360265, 1.4945, 9.99578], [8.203834, 0.0, 1.148355], [11.592518, 0.0, 5.672332], [14.999104, 0.0, 10.223017], [0.812091, 1.4945, 1.197415], [4.216487, 1.4945, 5.735017], [7.598201, 1.4945, 10.258723], [9.777037, -0.0, 3.374138], [13.172751, 0.0, 7.900529], [16.827279, 0.0, 12.344563], [2.571134, 1.4945, 3.301747], [5.967115, 1.4945, 7.837844], [9.336093, 1.4945, 12.361127], [4.968445, -0.0, 3.588495], [8.370632, 0.0, 8.126056], [11.668154, -0.0, 12.701504], [12.359053, 1.4945, 3.54612], [15.768194, 1.4945, 8.07626], [4.729126, 1.4945, 12.641635], [14.715649, -0.0, 3.497265], [3.536629, 0.0, 8.031115], [6.989097, 0.0, 12.575565], [7.36116, 1.4945, 3.577591], [10.759144, 1.4945, 8.103807], [13.953421, 1.4945, 12.549732], [4.962369, 0.0, -0.009436], [8.314919, 0.0, 4.556669], [11.687952, -0.0, 9.060354], [18.071068, 1.4945, 27.388748], [1.117788, 1.4945, 4.50873], [4.511175, 1.4945, 9.00458], [13.04914, -0.0, 4.474377], [16.450351, 0.0, 9.016192], [5.374422, 0.0, 13.60023], [5.665721, 1.4945, 4.524268], [9.065813, 1.4945, 9.064131], [12.327124, 1.4945, 13.646098], [14.569928, -0.0, 1.686038], [3.400239, 0.0, 6.232775], [6.791709, -0.0, 10.777308], [7.298989, 1.4945, 1.704627], [10.677393, 1.4945, 6.234647], [14.033998, 1.4945, 10.698338], [3.381234, -0.0, 2.782858], [6.783363, 0.0, 7.340087], [10.134977, -0.0, 11.861775], [10.681755, 1.4945, 2.782954], [14.087877, 1.4945, 7.338214], [3.125391, 1.4945, 11.782992], [13.239343, -0.0, 14.688422], [16.64483, 0.0, 19.270368], [5.480117, 0.0, 23.890145], [6.303465, 1.4945, 14.578784], [9.658413, 1.4945, 19.15946], [13.037877, 1.4945, 23.820844], [8.59104, 0.0, 14.547695], [11.953579, 0.0, 19.154989], [15.367758, 0.0, 23.753309], [15.863622, 1.4945, 14.77334], [4.700356, 1.4945, 19.371105], [8.133566, 1.4945, 24.020231], [3.918142, 0.0, 14.784714], [7.305455, 0.0, 19.387218], [10.691197, -0.0, 23.974875], [10.918948, 1.4945, 14.856147], [14.307175, 1.4945, 19.453763], [17.719834, 1.4945, 24.072683], [5.710033, 0.0, 16.872939], [9.100257, 0.0, 21.474673], [12.262938, -0.0, 26.179521], [12.697763, 1.4945, 16.982543], [16.095013, 1.4945, 21.587833], [19.52033, 1.4945, 26.20294], [15.044388, 0.0, 17.298569], [18.435847, 0.0, 21.905326], [7.343969, 0.0, 26.48181], [8.046187, 1.4945, 17.210562], [11.428241, 1.4945, 21.819934], [14.694365, 1.4945, 26.410459], [10.342342, 0.0, 17.169071], [13.733747, 0.0, 21.774254], [17.080795, -0.0, 26.374709], [17.411844, 1.4945, 17.151786], [6.227521, 1.4945, 21.769255], [9.825458, 1.4945, 26.459601], [15.115556, -0.0, 13.56848], [3.978299, 0.0, 18.159899], [7.398774, 0.0, 22.800868], [7.93972, 1.4945, 13.575905], [11.293573, 1.4945, 18.169659], [14.695333, 1.4945, 22.812429], [8.722916, 0.0, 18.172285], [12.115672, 0.0, 22.770665], [15.417787, -0.0, 27.34078], [15.721465, 1.4945, 18.235231], [19.115545, 1.4945, 22.838906], [2.2602, 1.4945, -0.028139], [10.15034, 0.0, 15.378287], [13.530474, 0.0, 19.970835], [16.933085, 0.0, 24.571559], [17.574093, 1.4945, 15.30918], [6.403291, 1.4945, 19.927157], [9.843884, 1.4945, 24.599537], [13.488439, 0.0, 16.474247], [16.880458, 0.0, 21.060126], [5.739624, 0.0, 25.679602], [6.505078, 1.4945, 16.367774], [9.891979, 1.4945, 20.948721], [13.096388, 1.4945, 25.640184]]}}, "run_times": ["r²SCAN relaxation of a strained layer in the DFT code, 2 runs (20 atoms): 14 to 24 s each on 16 vCPUs (AMD EPYC).", "r²SCAN bands and permittivity of a strained layer in the DFT code, 2 runs (20 atoms): 29 to 37 s each on 16 vCPUs (AMD EPYC).", "r²SCAN, HSE06, dielectric-dependent hybrid and spin–orbit levels of a strained layer in the DFT code, 2 runs (20 atoms): 28 to 61 s each on 16 vCPUs (AMD EPYC, Intel Xeon).", "r²SCAN relaxation of the superlattice (120 atoms): 53 s on 16 vCPUs (AMD EPYC)."]}